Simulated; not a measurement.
{"formula": "Hg2Sb2O7", "space_group": "Fd-3m", "property": "band gap under pressure", "method": {"name": "r²SCAN, from cells of slightly less and more volume with the shape and atoms relaxed, at 0 K", "program": "dft", "known_error": "In our tests of r²SCAN on nine mostly stiff crystals without moments, the gap's dE/d ln V was on average 1.0 eV from the measured one and its dE/dP 7 meV per GPa, though a soft crystal's error per GPa can be many times that."}, "notes": ["The slopes leave out spin–orbit coupling, which can change them.", "The remaining notes are on the crystal's structure and ground state.", "With spin–orbit coupling a gap in r²SCAN is usually too narrow, so it needn't be nearer the real one than the gap without."], "values": {"gap_slope_with_pressure_meV_per_GPa": 31.8, "gap_slope_with_log_volume_eV": -5.65, "least_direct_gap_slope_with_log_volume_eV": -5.29, "hydrostatic_bulk_modulus_GPa": 178}, "structure": {"origin_choice": 2, "cell": {"a": 10.397}, "sites": [["Hg", "16c", 0, 0, 0], ["Sb", "16d", 0.5, 0.5, 0.5], ["O", "8a", 0.125, 0.125, 0.125], ["O", "48f", 0.4301, 0.125, 0.125]], "relaxed_in": "r²SCAN", "starting_structure": "a calculated one from the Materials Project"}, "ground_state": {"method": "r²SCAN", "program": "dft", "energy_above_hull_meV_per_atom": 0, "band_gap_eV": 0.53, "band_gap_with_spin_orbit_eV": 0.38, "magnetic_order": "none"}, "notes_on_the_results": {"notes": ["With 2% less and more volume (steps of 0.02 in ln V), and the shape and atoms relaxed, the pressure changes by +3.72 and −3.38 GPa, which is a bulk modulus of 178 GPa.", "The r²SCAN gap changes by +112 meV when squeezed and by −114 meV when stretched, so dE/d ln V is −5.65 eV and dE/dP is 31.8 meV per GPa.", "The least direct gap changes by +105 meV when squeezed and by −106 meV when stretched, so its dE/d ln V is −5.29 eV and its dE/dP is 29.8 meV per GPa.", "The remaining notes are on the crystal's structure and ground state.", "At its size, the gap in r²SCAN is typically 20 to 40% too narrow, by our tests, and can be under half the real one."]}, "run_times": {"this_property": ["r²SCAN relaxation in a fixed cell, 3 runs (22 atoms, 5×5×5 k-mesh): from 7 s (1 step) to 13 s (3 steps) on 16 vCPUs (AMD EPYC), summing to 29 s.", "r²SCAN single point with band energies, 3 runs (22 atoms, 5×5×5 k-mesh, bands at 9 k-points): 13 s each on 4 vCPUs (AMD EPYC), summing to 39 s.", "Together these used 10 vCPU-minutes."]}}